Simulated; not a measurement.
{"formula": "Cr2FeNi", "space_group": "Pmmm", "property": "optical response and colour of a metal", "method": {"name": "r²SCAN", "program": "dft", "known_error": "In our tests on 21 metals, its reflectance near 633 nm missed the measured one by 4 percentage points in the median, but by 19 to 28 in copper, TiN and AuAl₂, and in an earlier test by 38 in VN."}, "notes": ["The spectrum is that of independent particles, without local fields or spin–orbit coupling. The free electrons' damping isn't calculated, but taken as 0.1 eV. The transitions between bands are smeared by 0.1 eV, and their lifetimes, which would smooth peaks and dips, are left out.", "A reflectance is a flat surface's at normal incidence, and the colour is that of its mirror reflection in daylight. They and ε are means over polarisations. The film is free-standing and has that mean ε, and the sunlight is AM1.5G. The sphere is far smaller than the wavelength, and a value for a range is a mean over photon energy.", "These are the figures of the magnetic order that is given, and can change much with that order. The plasma energy and colour can be far off if the moments are false.", "The lowest plasmon is taken as the first energy at which ε₁ rises through zero with an ε₂ under 2, or under 5 if that zero is sharp. The strongest peak of energy loss can lie far higher. Over 8 eV ε₁ often grazes zero, so the plasmon can be many eV wide, and another zero could have counted. Its energy hasn't been tested against measurement.", "The remaining notes are on the crystal's structure and ground state.", "r²SCAN puts the magnetic metals Cr, Fe and Co too low in energy beside many of their compounds, so one that has been made can seem unstable, most of all where that element is among its competing phases.", "r²SCAN can give a metal moments that are too large, or that the real one lacks, and can choose the wrong order.", "r²SCAN's large moments on Cr made several metals' volumes over 5% too large in our tests."], "values": {"unscreened_plasma_energy_of_free_electrons_eV": 3.85, "least_unscreened_plasma_energy_over_polarisations_eV": 3.45, "polarisation_of_plasmon_and_onset": "along a", "lowest_plasmon_eV": 13.49, "interband_onset_eV": null, "reflectance_percent": {"450 nm": 59, "550 nm": 63, "633 nm": 61, "650 nm": 60}, "permittivity_at_633_nm": {"ε1": 5.5, "ε2": 37}, "interband_ε2": {"0.5 eV": 19, "0.75 eV": 24, "1 eV": 29, "1.25 eV": 35, "1.5 eV": 37, "2 eV": 36, "3 eV": 20, "5 eV": 8.0}, "colour_CIELAB": {"L*": 83, "a*": -2, "b*": 3, "C*": 4}, "sunlight_absorbed_by_an_opaque_piece_percent": 41, "daylight_through_a_10_nm_film_percent": 12, "width_of_hyperbolic_range_eV": 0.0, "absorption_of_a_small_sphere_in_water_um2_per_um3": {"400 to 700 nm": 10, "700 to 1350 nm": 3.1}, "mean_interband_ε2_from_800_to_2500_nm": 29}, "structure": {"cell": {"a": 3.367, "b": 3.738, "c": 3.943}, "sites": [["Cr", "1a", 0, 0, 0], ["Cr", "1f", 0.5, 0.5, 0], ["Fe", "1d", 0.5, 0, 0.5], ["Ni", "1g", 0, 0.5, 0.5]], "relaxed_in": "r²SCAN", "starting_structure": "a calculated one from the Alexandria database"}, "ground_state": {"method": "r²SCAN", "program": "dft", "energy_above_hull_meV_per_atom": 178, "magnetic_order": "ferrimagnetic"}, "notes_on_the_results": {"notes": ["The free electrons' plasma energy is 3.85 eV (4.4 along a, 3.5 along b and 3.6 along c). The plasmon is given for light polarised along a, where the crystal conducts best. That polarisation's ε₁ first rises through zero at 0.65 eV, but with an ε₂ of 32 that is too damped to count as a plasmon. The lowest zero that is sharp, or has little loss, is the plasmon at 13.49 eV.", "Up to 8 eV, the mean ε₂ of the transitions between bands has a local peak of 38 at 1.4 eV. For light polarised along a, the ε₂ of the transitions between bands is already over 1 at 0.3 eV, the lowest energy that is looked at, so no onset is given. A clear window, in which it stays under 1 just above the plasmon, is looked for only where the plasmon lies under 5 eV.", "At 633 nm, depending on the polarisation, it reflects 56% along a, 64% along b and 63% along c, a contrast of 8 points.", "The absorption of a small sphere of it in water has no strong, clear peak between 0.5 and 5 eV, but rises to 63 μm² per μm³ by 5 eV. The sphere's plasmon needs ε₁ near −3.5 and a small ε₂.", "From 2.00 eV to 2.39 eV, ε₁ is negative for one polarisation and positive for another, and that is the widest of several such stretches. But to count as hyperbolic it has to be larger in size than ε₂ in both, and no such range is 0.05 eV wide. Within that stretch it comes nearest at 2.17 eV, where ε is 7.4 + 32i along a, −0.08 + 38i along b and −7.4 + 32i along c.", "The remaining notes are on the crystal's structure and ground state.", "The crystal's relaxation began in space group P4/mmm with 4 atoms in the primitive cell, and didn't keep that symmetry."]}, "run_times": {"this_property": ["r²SCAN single point with independent-particle optics (4 atoms, 4,032 k-points, 2,016-point k-mesh for the optics, 72 bands, k·p interpolation between the k-points, spin-polarised): 44 s on 16 vCPUs (AMD EPYC)."]}}